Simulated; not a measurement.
{"formula": "TaNbSe", "space_group": "P4/nmm", "property": "Bader charges", "method": {"name": "r²SCAN+rVV10, with Bader's analysis of the density", "program": "our DFT code", "known_error": "In our tests on over 100 crystals, our DFT code's and VASP's mean charges of an element differed by 0.01 e in the median, and by about 0.3 e at most, in perchlorates, where our DFT code's match a calculation with all the electrons."}, "notes": ["A Bader charge is not an oxidation state: in a salt it's usually smaller, and in an alloy it also counts how the atoms share the space.", "Our own script averages the atoms' charges, and gives any maximum of the density on a bond between two like atoms of a non-metal or metalloid to those atoms.", "Electrons between the atoms, as in an electride, count as an atom's unless the density has a maximum there.", "The values leave out spin–orbit coupling."], "values": {"mean_charges_e": {"Ta": 0.23, "Nb": 0.72, "Se": -0.95}, "mean_basin_volumes_Å3": {"Ta": 17.3, "Nb": 15.8, "Se": 23.4}}, "structure": {"origin_choice": 2, "cell": {"a": 3.377, "c": 9.897}, "sites": [["Ta", "2c", 0.25, 0.25, 0.0775], ["Nb", "2c", 0.25, 0.25, 0.7547], ["Se", "2c", 0.25, 0.25, 0.3629]], "relaxed_in": "r²SCAN+rVV10", "starting_structure": "a calculated one from the Open Quantum Materials Database"}, "ground_state": {"method": "r²SCAN+rVV10", "program": "our DFT code", "energy_above_hull_meV_per_atom": 0, "magnetic_order": "none"}, "run_times": {"this_property": ["Our DFT code, r²SCAN+rVV10 single point with Bader charges (6 atoms, 768 k-points): 27 s on 4 vCPUs (AMD EPYC)."]}}